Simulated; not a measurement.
{"formula": "LiAg5F8", "space_group": "C2", "property": "relaxed structure and formation energy", "method": {"name": "r²SCAN", "program": "dft", "known_error": "On oxides and halides in our tests, it missed measured formation enthalpies by 0.07 eV per atom and volumes by 1% on average. Its competing phases and elements may have used any of our builds. Put on one zero, their energies agreed within 0.13 meV per atom in nine of ten, but about one magnetic run in fifty ended in another state."}, "notes": ["The hull is built from a list of measured and predicted phases of these elements, in the same method. Most of those were relaxed by a learned potential and then loosely by DFT, which in a few left the potential's cell as it was.", "In our tests the cohesive energies of 22 transition metals missed by 0.4 eV per atom on average, and a compound carries its elements' errors in proportion.", "A label such as Ag1 counts that element's sites, in the structure's order.", "The formation energy is relative to bcc Li, fcc Ag and F₂ molecules.", "r²SCAN can choose the wrong magnetic order, or give one to a crystal that really has none."], "caution": "Some of these results are doubtful; see the notes after them.", "values": {"formation_energy_eV_per_atom": -1.492, "energy_above_hull_meV_per_atom": 33, "cohesive_energy_eV_per_atom": 3.13, "band_gap_eV": 0.44, "gap_is_direct": false, "least_direct_gap_eV": 0.55, "density_g_per_cm3": 6.26, "volume_Å3_per_atom": 13.23, "magnetic_order": "antiferromagnetic", "kind_of_order_is_decided_in_this_method": false, "net_moment_μB_per_formula_unit": 0.0, "dimensions_of_bonding": 3, "is_polar": true, "nearest_neighbours_Å": {"Li–F": 1.9, "Ag–F": 2.12}, "neighbours": {"Li": "6 F (2 at 1.90, 2 at 2.01 and 2 at 2.58 Å)", "Ag1": "6 F (2 at 2.21, 2 at 2.68 and 2 at 2.70 Å, the nearest two 150° apart) and 4 Ag (2 at 3.05 and 2 at 3.08 Å) [2 more F at 3.09 Å]", "Ag2": "7 F at 2.12 to 2.57 Å", "Ag3": "7 F at 2.35 to 2.64 Å and 2 Ag at 3.05 and 3.08 Å", "F1": "1 Li at 1.90 Å and 4 Ag at 2.21 to 2.59 Å", "F2": "5 Ag at 2.27 to 2.68 Å and 1 Li at 2.58 Å", "F3": "5 Ag at 2.12 to 2.70 Å", "F4": "1 Li at 2.01 Å and 3 Ag (1 at 2.12, 1 at 2.40 and 1 at 2.44 Å)"}, "shortest_distances_of_other_pairs_Å": {"Li–Ag": 2.95}, "lowest_mixture_of_other_formulas": [{"formula": "Ag3F4", "space_group": "I-42d", "share_of_atoms": 0.75, "formation_energy_eV_per_atom": -1.241, "structure_is_by_analogy": true}, {"formula": "LiF", "space_group": "Fm-3m", "share_of_atoms": 0.143, "formation_energy_eV_per_atom": -3.171, "structure_is_from": "the Materials Project"}, {"formula": "AgF2", "space_group": "Pbca", "share_of_atoms": 0.107, "formation_energy_eV_per_atom": -1.328, "structure_is_from": "the Materials Project"}], "energy_above_that_mixture_meV_per_atom": 33}, "structure": {"cell": {"a": 9.539, "b": 6.957, "c": 6.952, "beta": 126.56}, "sites": [["Li", "2a", 0, 0, 0], ["Ag", "2b", 0, 0.8988, 0.5], ["Ag", "4c", 0.1684, 0.5063, 0.9445], ["Ag", "4c", 0.214, 0.2442, 0.5304], ["F", "4c", 0.0439, 0.8172, 0.8395], ["F", "4c", 0.0933, 0.2065, 0.7848], ["F", "4c", 0.1528, 0.4643, 0.2327], ["F", "4c", 0.2494, 0.0509, 0.2759]], "relaxed_in": "r²SCAN", "before_relaxation": {"source": "a calculated one from the Alexandria database", "space_group": "I-4", "cell": {"a": 7.449, "c": 7.303}, "sites": [["Li", "2a", 0, 0, 0], ["Ag", "2c", 0, 0.5, 0.25], ["Ag", "8g", 0.1863, 0.247, 0.6299], ["F", "8g", 0.0379, 0.2572, 0.9231], ["F", "8g", 0.0547, 0.1989, 0.341]]}}, "notes_on_the_results": {"notes": ["DFT reaches this structure both by itself and after a learned potential has taken the relaxation's first steps. No distortion of lower symmetry was looked for, except any that an order of spins or orbitals brings, so the crystal may be unstable against one.", "As its structure relaxed, its spins took another pattern, or gathered on other atoms, than in any order that was first compared. In most such crystals with a gap, another of our runs found a state with parallel spins that lay nearly as low, or lower. So its lead over parallel spins may not measure their coupling, and the kind of order isn't decided.", "The crystal's relaxation began in space group I-4 with 14 atoms in the primitive cell, and didn't keep that symmetry.", "Through its 6 F, Li shares faces with 2 Ag, edges with 6 Ag, and corners with 6 Ag. Through its 6 F, Ag1 shares faces with 4 Ag, edges with 2 Li and 2 Ag, and corners with 6 Ag (Ag–F–Ag 108 to 169°). Through its 7 F, Ag2 shares faces with 1 Li and 1 Ag, edges with 7 Ag, and corners with 2 Li and 7 Ag. Through its 7 F, Ag3 shares a face with 1 Ag, edges with 2 Li and 8 Ag, and corners with 1 Li and 4 Ag.", "Another structure of this formula, one from Alexandria in space group I-4, lies 14 meV per atom above the crystal.", "Against the structure on which the magnetic orders were first compared, the lowest one's relaxation strains the crystal by up to 10.9% and shifts atoms by up to 0.86 Å.", "The band gap is indirect, from Γ to a point near k = (0.78, 0.2, 0.02). The least direct gap lies at a point near k = (0.46, 0.22, −0.09). Here k is in the reciprocal axes of the conventional cell.", "Without a U, the gap in r²SCAN of a compound with moments on an open d shell can be several times too narrow."]}, "run_times": {"relaxation_and_ground_state": ["The learned potential PET-MAD, first guess at the structure, which DFT may not use (14 atoms): 14 s on 4 vCPUs (Intel Xeon).", "r²SCAN single point, 6 runs (14 atoms): from 15 s (192 k-points, light settings) to 28 s (192 k-points, spin-polarised, light settings) on 4 vCPUs (Intel Xeon), summing to 2.0 min.", "r²SCAN single point, 27 runs (spin-polarised): from 7 s (28 atoms, 96 k-points, light settings) to 98 s (14 atoms, 8×8×8 k-mesh) on 16 vCPUs, summing to 12 min.", "r²SCAN relaxation, 8 runs (spin-polarised): from 15 s (14 atoms, 72 k-points, 7 steps) to 4.6 min (14 atoms, 8×8×8 k-mesh, 17 steps) on 16 vCPUs (Intel Xeon), summing to 12 min.", "r²SCAN single point with band energies, 2 runs (14 atoms, 8×8×8 k-mesh, spin-polarised): 1.9 min (bands at 83 k-points) and 2.8 min (bands at 336 k-points) on 16 vCPUs (Intel Xeon).", "Together these used 7.9 vCPU-hours."]}}